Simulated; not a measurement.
{"reaction": "BH2Me → BH2 + Me", "what": "Loss of Me from methylborane as a radical, in the gas", "ligands": {"Me": "methyl"}, "about": "Each species is calculated as one uncharged molecule in vacuum, in its lowest form found, whatever its form in a real solid, liquid or vapour. Molecules are chosen to fill series, and some have never been made.", "series": ["Loss of Me from MH2Me as a radical, in the gas", "Loss of X from BH2X as a radical, in the gas", "Loss of Me from BMeZ2 as a radical, in the gas", "Loss of Me from BMeₙH₃₋ₙ as a radical, in the gas"], "method": {"program": "The DFT code, in Gaussian basis sets, with all electrons and scalar relativity (X2C).", "structures": "Shapes, conformers and spins were searched with the learned potential OrbMol-v2. The lowest few of each spin were then relaxed in PBE0-D3(BJ), which also gave the harmonic vibrations. That used x2c-TZVPPall on C and H, and the energies' basis on other atoms.", "energies": "Single points on those structures, each with a search for lower electronic states, in x2c-TZVPPall (quadruple zeta from K on) with added diffuse functions, and with no counterpoise correction. Open shells are unrestricted, and so is a singlet where that lowers it. Each species has the spin that is lowest in ωB97M-V, which is the main method. ωB97M(2) is a double hybrid.", "CCSD(T)": "On restricted Hartree–Fock orbitals, in x2c-TZVPPall, plus MP2's change on going to x2c-QZVPPall with added diffuse functions. Hf to Hg instead have cc-pwCVTZ-PP and cc-pwCVQZ-PP, with core potentials. The valence is correlated, with any shells just under it, and the rest is frozen. It isn't extrapolated to a complete basis.", "thermal_terms": "An ideal gas at 1 bar, of rigid rotors with PBE0-D3(BJ)'s unscaled harmonic vibrations. The entropy of modes under about 100 cm⁻¹ is damped by Grimme's formula. Only one conformer counts, so entropies and free energies of floppy molecules are rough. All the methods share these terms, and the spin–orbit shift.", "charges_and_bond_orders": "Intrinsic charges and spin populations come from the DFT code's own form of intrinsic atomic orbitals, and bond orders are Wiberg–Mayer indices in similar orbitals.", "spin_orbit_coupling": "Only degenerate radicals' first-order lowering is counted, from their PBE0 orbitals, or for a free atom from the DFT code's built-in PBE atom."}, "check_against_measurements": "This reaction counts as unchecked, as the check had too few cases like it. On 36 measured main-group bond enthalpies (nearly all to H, halogens or alkyls, and none of them to Ga or In), ωB97M-V is off by a mean of 10 kJ/mol (3.1%), and passes the marks that were set beforehand.", "check_of_the_search": "Of 139 random reactions that were searched again, with 2.5 times the effort and other random starts, 0 of 263 species and 2 of 32 saddles came out over 4 kJ/mol lower. The largest fall in a barrier was 41 kJ/mol (13%). The reaction enthalpies moved by a mean of 0.1 kJ/mol (0.04%). That leaves out 1 whose repeat hadn't ended.", "products_less_reactants": {"enthalpy_at_298_K_kJ_per_mol": {"ωB97M-V": 450.5, "PBE0-D3(BJ)": 436.0, "r²SCAN-D4": 415.6, "ωB97M(2)": 446.3, "CCSD(T)": 435.4}, "agreement": "The 5 values agree on its sign. They span 35 kJ/mol, or 8% of ωB97M-V's.", "its_parts_kJ_per_mol": {"ωB97M-V electronic energy": 472.6, "spin–orbit shift": 0.0, "PBE0-D3(BJ) zero-point energy": -29.9, "heating to 298 K": 7.8}, "PBE0-D3(BJ)_entropy_at_298_K_J_per_mol_K": 141, "ωB97M-V_Gibbs_energy_at_1_bar_kJ_per_mol": {"298 K": 408, "500 K": 379, "700 K": 349}, "D3(BJ)_dispersion's_part_of_PBE0's_value_kJ_per_mol": 2.9}, "the_broken_bond_in_PBE0-D3(BJ)": {"ligand": "Me", "distances_Å": {"B–C": 1.548}, "bond_order": 1.09, "relaxed_force_constant_N_per_m": 391, "ligand's_intrinsic_charge_e": -0.11, "ligand's_Bader_charge_e": -0.66, "electronic_energy_to_part_the_unrelaxed_fragments_kJ_per_mol": 502, "their_relaxation_afterwards_kJ_per_mol": {"the rest": -5, "the ligand": -40}}, "ceilings_on_the_rate": {"method": "A rough ceiling, as no path was searched: the equilibrium constant, times the rate at which the two products would rejoin if every collision of hard spheres 5 Å across did so, and at most kT/h. A barrier to rejoining, a change of spin or the need to line up makes the real rate lower, perhaps by powers of ten. It's the forward rate alone, in the high-pressure limit, so a small molecule at a reactor's pressure can be far slower, and a surface far faster. The rates aren't checked against measurements, and an error of 10 kJ/mol changes one 8-fold at 300 °C. The methods share their entropies, whose error can be tenfold too, and isn't in the spread.", "200 °C": {"log10_of_the_rate_per_s": {"ωB97M-V": -32.1, "PBE0-D3(BJ)": -30.5, "r²SCAN-D4": -28.3, "ωB97M(2)": -31.6, "CCSD(T)": -30.5}, "spread_across_methods_in_powers_of_ten": 3.9, "in_ωB97M-V": {"set_by": "the products' parting", "ΔH_kJ_per_mol": 453, "log10_of_the_prefactor_of_exp(−ΔH/RT)_per_s": 17.9}}, "300 °C": {"log10_of_the_rate_per_s": {"ωB97M-V": -23.4, "PBE0-D3(BJ)": -22.1, "r²SCAN-D4": -20.2, "ωB97M(2)": -23.0, "CCSD(T)": -22.1}, "spread_across_methods_in_powers_of_ten": 3.2, "in_ωB97M-V": {"set_by": "the products' parting", "ΔH_kJ_per_mol": 453, "log10_of_the_prefactor_of_exp(−ΔH/RT)_per_s": 17.9}}, "400 °C": {"log10_of_the_rate_per_s": {"ωB97M-V": -17.3, "PBE0-D3(BJ)": -16.2, "r²SCAN-D4": -14.6, "ωB97M(2)": -17.0, "CCSD(T)": -16.2}, "spread_across_methods_in_powers_of_ten": 2.7, "in_ωB97M-V": {"set_by": "the products' parting", "ΔH_kJ_per_mol": 453, "log10_of_the_prefactor_of_exp(−ΔH/RT)_per_s": 17.8}}}, "species": [{"species": "BH2Me", "name": "methylborane", "formula": "CH5B", "spin": "singlet", "starts_relaxed": {"by the learned potential": 24, "by DFT, until clearly higher": 3}, "in_PBE0-D3(BJ)": {"bonds_to_the_centre": [{"ligand": "H", "count": 2, "distances_Å": {"B–H": 1.198}, "bond_order": 0.98, "relaxed_force_constant_N_per_m": 368, "ligand's_intrinsic_charge_e": 0.01}, {"ligand": "Me", "count": 1, "distances_Å": {"B–C": 1.548}, "bond_order": 1.09, "relaxed_force_constant_N_per_m": 391, "ligand's_intrinsic_charge_e": -0.11}], "angles_degrees": {"C–B–H": [121], "H–B–H": [118]}, "centre's_charge_e": {"intrinsic": 0.08, "Bader": 1.94}, "dipole_moment_D": 0.7, "highest_filled_level_eV": -8.99, "orbital_gap_eV": 7.75, "zero_point_energy_kJ_per_mol": 145.9, "entropy_at_298_K_J_per_mol_K": 247, "strongest_harmonic_infrared_bands_[cm⁻¹,km/mol]": [[1060, 19], [1080, 58], [1317, 77], [2568, 110], [2642, 150]], "atoms_Å": "B 0.000 0.000 0.000; H -0.624 1.017 -0.105; H 0.833 -0.065 0.858; C -0.322 -1.224 -0.891; H 0.494 -1.937 -1.015; H -1.101 -1.757 -0.319; H -0.774 -0.989 -1.856"}}, {"species": "BH2", "name": "boron dihydride", "formula": "H2B", "spin": "doublet", "⟨S²⟩_in_ωB97M-V": 0.751, "starts_relaxed": {"by the learned potential": 8, "by DFT, until clearly higher": 3}, "in_PBE0-D3(BJ)": {"bonds_to_the_centre": [{"ligand": "H", "count": 2, "distances_Å": {"B–H": 1.191}, "bond_order": 1.0, "relaxed_force_constant_N_per_m": 385, "ligand's_intrinsic_charge_e": 0.03}], "angles_degrees": {"H–B–H": [129]}, "centre's_charge_e": {"intrinsic": -0.07, "Bader": 1.27}, "centre's_intrinsic_spin_population": 1.02, "dipole_moment_D": 0.5, "highest_filled_level_eV": -6.16, "orbital_gap_eV": 3.82, "zero_point_energy_kJ_per_mol": 37.8, "entropy_at_298_K_J_per_mol_K": 194, "strongest_harmonic_infrared_bands_[cm⁻¹,km/mol]": [[978, 8], [2583, 14], [2755, 93]], "atoms_Å": "B 0.000 0.000 0.000; H -1.164 -0.142 0.206; H 0.718 -0.601 -0.736"}}, {"species": "Me", "name": "methyl radical", "formula": "CH3", "smiles": "[CH3]", "spin": "doublet", "⟨S²⟩_in_ωB97M-V": 0.753}], "run_times": ["search over shapes, conformers and spins, with the learned potential OrbMol-v2, 3 runs (3 to 7 atoms): 11 to 15 s each on 4 vCPUs (AMD EPYC).", "PBE0-D3(BJ) relaxations and vibrations, in the DFT code, 3 runs (3 to 7 atoms): 14 to 30 s each on 4 vCPUs (AMD EPYC, Intel Xeon).", "single points in four functionals, with PBE0's charges and bond orders, in the DFT code, 3 runs (3 to 7 atoms): 15 to 21 s each on 4 vCPUs (AMD EPYC).", "CCSD(T) in a triple-zeta basis, and MP2 in a quadruple-zeta one, in the DFT code, 3 runs (3 to 7 atoms): 4 to 8 s each on 4 vCPUs (AMD EPYC).", "PBE0-D3(BJ) single points of the two unrelaxed fragments, in the DFT code (3 atoms): 8 s on 4 vCPUs (AMD EPYC)."]}